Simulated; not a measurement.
{"formula": "SnGeTe2", "space_group": "R3m", "property": "point defect", "of": {"defect": "Sb on Sn's site"}, "method": {"name": "r²SCAN+rVV10 supercell at one k-point, searched from several starting structures in PBEsol, corrected for its size, and set against HSE06's band edges", "program": "VASP 6.6.1, with our DFT code for the band edges and the permittivity, and pydefect 0.10.1 for the correction", "known_error": "Twenty donors' levels were 0.15 eV from measured ones on average, but the seven deeper than 0.1 eV were 0.4 off and the worst 1.4; formation energies were 0.5 eV off for Schottky and Frenkel pairs, nearly all in halides, and a like calculation of neutral oxygen vacancies was 0.8 eV off."}, "notes": ["Charges from +1 to −1 were calculated, in a supercell of 48 atoms whose images lie 12.0 Å apart. There, at one mean-value k-point, away from Γ, VASP relaxed ten defect structures with PBEsol, and then, with r²SCAN+rVV10, the best at each charge that the defect held. A relaxation stops, often at its first step in the second functional, once it is predicted to gain under 4 meV more in the first or 8 meV in the second, and that gain is counted. One that runs out of steps may have up to 50 meV left. The size correction (after Kumagai and Oba) uses a static permittivity of 23 to 30 by axis.", "Only the nearest neighbours are listed, so longer bonds may be left out.", "The remaining notes are on the crystal's structure and ground state.", "With spin–orbit coupling a gap in r²SCAN+rVV10 is usually too narrow, so it needn't be nearer the real one than the gap without."], "caution": "Some of these results are doubtful; see the notes after them.", "structure": {"cell": {"a": 4.184, "c": 24.708}, "sites": [["Sn", "3a", 0, 0, 0], ["Ge", "3a", 0, 0, 0.1752], ["Te", "3a", 0, 0, 0.5974], ["Te", "3a", 0, 0, 0.7841]], "relaxed_in": "r²SCAN+rVV10", "starting_structure": "a calculated one from the Alexandria database"}, "values": {"host_band_gap_eV": 0.28, "stable_charges": [0, -1], "transition_levels": [{"charges": "0/-1", "above_valence_band_eV": 0.01, "below_conduction_band_eV": 0.27, "kind": "shallow acceptor"}], "formation_energy_with_fermi_level_at_valence_band_top_eV": {"+1": 0.52, "0": 0.14, "-1": 0.15}, "formation_energy_with_fermi_level_in_mid_gap_eV": 0.01, "growth_for_these_energies": {"favours_the_defect": "most", "chemical_potentials_from_elements_at_0_K_eV": {"Sb": -0.13, "Sn": -0.43}, "in_equilibrium_with": ["the phases into which the crystal would decompose, in its place", "elemental Ge", "solid GeTe from Alexandria", "solid SnSb₆Te₁₀ (structure by analogy)"]}}, "ground_state": {"method": "r²SCAN+rVV10", "program": "our DFT code", "energy_above_hull_meV_per_atom": 63, "magnetic_order": "none"}, "notes_on_the_results": {"notes": ["Aligned by the mean electrostatic potential, HSE06's valence-band top lies 0.06 eV below r²SCAN+rVV10's, and its conduction-band bottom 0.09 eV above r²SCAN+rVV10's, whose gap is 0.13 eV with the supercell's settings. Spin–orbit coupling is left out, and may narrow that gap by up to a few tenths of an eV. Unless it is said below, a deep level stays put while those edges move, so its depth changes by that edge's shift.", "The level (0/−1) is shallow: no deeper state of its hole was found by a search that began in PBEsol, and a hydrogen-like model with a calculated band mass of 0.4 free-electron masses binds it by under 0.01 eV. No positive state was found to be stable in the gap (though the crossing (+1/−1) lies only 0.18 eV inside the valence band).", "At a charge of −1, it has 4 Te at 2.98 to 3.20 Å and 2 Sn at 3.17 to 3.37 Å, where Sn had 3 Te at 2.96 Å (of which 1 Te is now 4.14 Å away), and lies 1.1 Å off the site.", "At a charge of +1 it or the atoms near it can rearrange, but the best such structure that was found misses being stable by 0.37 eV where it comes nearest: it has 3 Te at 2.86 Å, where Sn had 3 Te at 2.96 Å, and lies 0.3 Å off the site.", "These energies put the crystal 63 meV per atom above its competing phases of other formulas, so it is taken as level with them, which narrows the chemical potentials' range or fixes them.", "With the Fermi level less than 0.13 eV below the conduction-band bottom its energy is below zero, so it would form until it had pushed the Fermi level back. No growth is in equilibrium with so unstable a crystal. Its own atoms' chemical potentials are on average 0.06 eV higher than those that are used, and one element's may be several times that, which would shift the formation energies, but not the levels.", "The remaining notes are on the crystal's structure and ground state.", "Another structure of this formula, one from Alexandria in space group R-3m, lies 27 meV per atom below the crystal.", "In r²SCAN+rVV10, a gap as narrow as this crystal's is often half the real one, or less."]}, "run_times": {"this_property": ["Our DFT code, r²SCAN single point, 2 runs (4 atoms): 3 s (100 k-points) and 6 s (392 k-points) on 4 vCPUs (AMD EPYC).", "Our DFT code, r²SCAN single point with band energies, 6 runs (4 atoms): from 4 s (242 k-points, bands at 9 k-points) to 9 s (242 k-points, bands at 151 k-points) on 4 vCPUs (AMD EPYC), summing to 40 s.", "Our DFT code, HSE06 single point with band energies (4 atoms, 196 k-points, bands at 7 k-points): 1.7 min on 16 vCPUs (AMD EPYC).", "Our DFT code, r²SCAN DFPT Γ-point phonons, permittivity and Born charges with their ground state (4 atoms, 242 k-points, 1,024-point k-mesh for the density and further k-points of its own for the field's response): 35 s on 16 vCPUs (AMD EPYC).", "pydefect, finite-size charge corrections, 9 runs: 2 to 3 s each on 4 vCPUs, summing to 21 s.", "Its runs, timed or not, include those on the perfect crystal, and any on an element, but not those behind its hull of competing phases."]}}